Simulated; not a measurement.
{"material": "amorphous Y₀.₈Ca₀.₂O₁.₄ on GaN", "family": "amorphous insulators on GaN and silicon carbide", "design": {"channel": "GaN", "host": "Y", "guest": "Ca", "share": 0.2, "nitrogen": 0}, "what": "one periodic stack of amorphous Y₀.₈Ca₀.₂O₁.₄ and GaN(0001), with two interfaces", "formula": "Ca9Ga120Y36H18N120O72", "method": "Quenched from the melt with the learned potential PET-MAD, and partly relaxed in r²SCAN with the channel's inner planes held. The barriers use this stack's line-up, HSE06 edges for the channel, and dielectric-dependent PBE0 edges for the vibrating glass. The channel is two mirrored halves, whose backs are capped with hydrogen and face each other across a gap.", "check_against_measurements": {"summary": "Barriers for holes were compared with 18 photoemission values from three groups, mostly of simple oxides on GaN. A change of insulator within one group's values was 0.63 eV off, against 1.03 eV for predicting no change, but among the metal oxides alone it was hardly better than predicting no change. Barriers for electrons failed the same check (1.6 eV off, no better than no change), and oxynitrides, the interface's own dipole and the other properties are unchecked.", "properties": {"barrier for holes": {"bar": "missed, with an error in a change of 0.63 eV, where 0.5 was allowed and predicting no change gives 1.03", "least_change_taken_as_resolved": "0.65 eV"}}, "failed": {"barrier for electrons": "an error in a change of 1.63 eV, against a bar of 0.50 and 1.60 for predicting no change"}}, "known_limit": "Against 12 measured cases on GaN and SiC, ten of this method's conduction edges were within about 0.8 eV, as often high as low. MgO's was about 3 eV too low, and that of an oxide of Al and Ti 1.5 eV too high. So a change in the barrier for electrons between insulators was no better than predicting none.", "caveats": ["By our own rule, a cell is partly crystallised if its cations' strongest Bragg peak is over half a perfect crystal's. Glassy ones have 0.15 to 0.4 of it, and some lie between.", "The hybrid's gaps of these glasses can miss those of real films by about 2 eV either way. Silica's is 9.9 eV against a measured 8.9 (Afanas'ev and Stesmans, 2000), and MgO's barriers on GaN are 2.3 eV for holes and 0.1 for electrons, against a measured 1.2 and 2.8 (Supardan and colleagues, 2019)."], "quench_ps": 13.8, "partly_crystallised": false, "strongest_bragg_peak_of_the_cations": 0.421, "barriers_ev": {"electrons": 1.963, "holes": 0.392}, "r2scan_gap_at_one_k_point_ev": 1.563, "largest_force_left_ev_angstrom": 0.093, "structure_from_learned_potential": {"lattice_angstrom": [[9.567, 5.524, 0.0], [-9.567, 5.524, 0.0], [0.0, 0.0, 48.521]], "sites_fractional": [["Ga", 0.9987, 0.5087, 0.5781], ["Ga", 0.1738, 0.8394, 0.5772], ["Ga", 0.9979, 0.9961, 0.5783], ["Ga", 0.1682, 0.3371, 0.5758], ["Ga", 0.3321, 0.6652, 0.5781], ["Ga", 0.3336, 0.1714, 0.5787], ["Ga", 0.51, 0.5061, 0.5804], ["Ga", 0.6654, 0.8365, 0.5789], ["Ga", 0.5024, 0.0032, 0.5773], ["Ga", 0.6688, 0.3331, 0.5772], ["Ga", 0.8347, 0.6717, 0.5792], ["Ga", 0.8383, 0.1719, 0.5792], ["N", 0.1684, 0.6692, 0.5647], ["N", 0.3382, 0.0083, 0.5646], ["N", 0.1649, 0.166, 0.5651], ["N", 0.3406, 0.5026, 0.5653], ["N", 0.4981, 0.8334, 0.5651], ["N", 0.5016, 0.337, 0.5658], ["N", 0.6697, 0.6727, 0.5655], ["N", 0.8341, 0.003, 0.5658], ["N", 0.6715, 0.1676, 0.5646], ["N", 0.8313, 0.5042, 0.5648], ["N", 0.0028, 0.8332, 0.5649], ["N", 0.0002, 0.3398, 0.5652], ["Ga", 0.1669, 0.6667, 0.5246], ["Ga", 0.3341, 0.0014, 0.5245], ["Ga", 0.1665, 0.1659, 0.5247], ["Ga", 0.3354, 0.5009, 0.5249], ["Ga", 0.4998, 0.8331, 0.5248], ["Ga", 0.4999, 0.3341, 0.5251], ["Ga", 0.667, 0.6672, 0.5252], ["Ga", 0.8333, 0.0005, 0.5252], ["Ga", 0.6676, 0.1667, 0.5246], ["Ga", 0.8332, 0.501, 0.5247], ["Ga", 0.9999, 0.8328, 0.5248], ["Ga", 0.9992, 0.334, 0.5247], ["N", 0.0, 0.5, 0.5115], ["N", 0.1667, 0.8333, 0.5115], ["N", 0.0, 0.0, 0.5115], ["N", 0.1667, 0.3333, 0.5115], ["N", 0.3333, 0.6667, 0.5115], ["N", 0.3333, 0.1667, 0.5115], ["N", 0.5, 0.5, 0.5115], ["N", 0.6667, 0.8333, 0.5115], ["N", 0.5, 0.0, 0.5115], ["N", 0.6667, 0.3333, 0.5115], ["N", 0.8333, 0.6667, 0.5115], ["N", 0.8333, 0.1667, 0.5115], ["Ga", 0.0, 0.5, 0.4712], ["Ga", 0.1667, 0.8333, 0.4712], ["Ga", 0.0, 0.0, 0.4712], ["Ga", 0.1667, 0.3333, 0.4712], ["Ga", 0.3333, 0.6667, 0.4712], ["Ga", 0.3333, 0.1667, 0.4712], ["Ga", 0.5, 0.5, 0.4712], ["Ga", 0.6667, 0.8333, 0.4712], ["Ga", 0.5, 0.0, 0.4712], ["Ga", 0.6667, 0.3333, 0.4712], ["Ga", 0.8333, 0.6667, 0.4712], ["Ga", 0.8333, 0.1667, 0.4712], ["N", 0.1667, 0.6667, 0.458], ["N", 0.3333, 1.0, 0.458], ["N", 0.1667, 0.1667, 0.458], ["N", 0.3333, 0.5, 0.458], ["N", 0.5, 0.8333, 0.458], ["N", 0.5, 0.3333, 0.458], ["N", 0.6667, 0.6667, 0.458], ["N", 0.8333, 1.0, 0.458], ["N", 0.6667, 0.1667, 0.458], ["N", 0.8333, 0.5, 0.458], ["N", 0.0, 0.8333, 0.458], ["N", 1.0, 0.3333, 0.458], ["Ga", 0.1667, 0.6667, 0.4177], ["Ga", 0.3333, 1.0, 0.4177], ["Ga", 0.1667, 0.1667, 0.4177], ["Ga", 0.3333, 0.5, 0.4177], ["Ga", 0.5, 0.8333, 0.4177], ["Ga", 0.5, 0.3333, 0.4177], ["Ga", 0.6667, 0.6667, 0.4177], ["Ga", 0.8333, 1.0, 0.4177], ["Ga", 0.6667, 0.1667, 0.4177], ["Ga", 0.8333, 0.5, 0.4177], ["Ga", 0.0, 0.8333, 0.4177], ["Ga", 1.0, 0.3333, 0.4177], ["N", 0.0, 0.5, 0.4045], ["N", 0.1667, 0.8333, 0.4045], ["N", 0.0, 0.0, 0.4045], ["N", 0.1667, 0.3333, 0.4045], ["N", 0.3333, 0.6667, 0.4045], ["N", 0.3333, 0.1667, 0.4045], ["N", 0.5, 0.5, 0.4045], ["N", 0.6667, 0.8333, 0.4045], ["N", 0.5, 0.0, 0.4045], ["N", 0.6667, 0.3333, 0.4045], ["N", 0.8333, 0.6667, 0.4045], ["N", 0.8333, 0.1667, 0.4045], ["Ga", 0.0, 0.5, 0.3642], ["Ga", 0.1667, 0.8333, 0.3642], ["Ga", 0.0, 0.0, 0.3642], ["Ga", 0.1667, 0.3333, 0.3642], ["Ga", 0.3333, 0.6667, 0.3642], ["Ga", 0.3333, 0.1667, 0.3642], ["Ga", 0.5, 0.5, 0.3642], ["Ga", 0.6667, 0.8333, 0.3642], ["Ga", 0.5, 0.0, 0.3642], ["Ga", 0.6667, 0.3333, 0.3642], ["Ga", 0.8333, 0.6667, 0.3642], ["Ga", 0.8333, 0.1667, 0.3642], ["N", 0.1667, 0.6667, 0.351], ["N", 0.3333, 1.0, 0.351], ["N", 0.1667, 0.1667, 0.351], ["N", 0.3333, 0.5, 0.351], ["N", 0.5, 0.8333, 0.351], ["N", 0.5, 0.3333, 0.351], ["N", 0.6667, 0.6667, 0.351], ["N", 0.8333, 1.0, 0.351], ["N", 0.6667, 0.1667, 0.351], ["N", 0.8333, 0.5, 0.351], ["N", 0.0, 0.8333, 0.351], ["N", 1.0, 0.3333, 0.351], ["H", 0.3333, 1.0, 0.3299], ["H", 0.1667, 0.1667, 0.3299], ["H", 0.3333, 0.5, 0.3299], ["H", 0.5, 0.8333, 0.3299], ["H", 0.6667, 0.6667, 0.3299], ["H", 0.6667, 0.1667, 0.3299], ["H", 0.8333, 0.5, 0.3299], ["H", 0.0, 0.8333, 0.3299], ["H", 1.0, 0.3333, 0.3299], ["Ga", 0.0102, 0.502, 0.9997], ["Ga", 0.1672, 0.8316, 0.9986], ["Ga", 0.0036, 0.0043, 0.9986], ["Ga", 0.1669, 0.3329, 0.0088], ["Ga", 0.3377, 0.6722, 0.9984], ["Ga", 0.3365, 0.1741, 0.0006], ["Ga", 0.4961, 0.4977, 0.9968], ["Ga", 0.6761, 0.8365, 0.998], ["Ga", 0.5015, 0.0007, 0.0062], ["Ga", 0.6698, 0.3376, 0.9984], ["Ga", 0.834, 0.6674, 0.0063], ["Ga", 0.8334, 0.163, 0.999], ["N", 0.1714, 0.67, 0.0135], ["N", 0.3334, 0.0017, 0.0128], ["N", 0.1681, 0.1665, 0.0152], ["N", 0.3344, 0.5033, 0.0132], ["N", 0.5077, 0.836, 0.0131], ["N", 0.5057, 0.3387, 0.0132], ["N", 0.6637, 0.6634, 0.0127], ["N", 0.8376, 0.0016, 0.0136], ["N", 0.6689, 0.1701, 0.0129], ["N", 0.8402, 0.5016, 0.0127], ["N", 0.0021, 0.8358, 0.0129], ["N", 0.9974, 0.3305, 0.0142], ["Ga", 0.1676, 0.6672, 0.0532], ["Ga", 0.332, 0.0, 0.0538], ["Ga", 0.1664, 0.1646, 0.0549], ["Ga", 0.336, 0.5027, 0.054], ["Ga", 0.5012, 0.8322, 0.0537], ["Ga", 0.5012, 0.3349, 0.053], ["Ga", 0.6645, 0.6661, 0.0535], ["Ga", 0.8339, 0.0001, 0.0531], ["Ga", 0.6684, 0.1686, 0.0538], ["Ga", 0.8341, 0.4988, 0.0538], ["Ga", 0.0018, 0.8353, 0.0537], ["Ga", 0.9977, 0.3328, 0.0545], ["N", 0.0, 0.5, 0.0667], ["N", 0.1667, 0.8333, 0.0667], ["N", 0.0, 0.0, 0.0667], ["N", 0.1667, 0.3333, 0.0667], ["N", 0.3333, 0.6667, 0.0667], ["N", 0.3333, 0.1667, 0.0667], ["N", 0.5, 0.5, 0.0667], ["N", 0.6667, 0.8333, 0.0667], ["N", 0.5, 0.0, 0.0667], ["N", 0.6667, 0.3333, 0.0667], ["N", 0.8333, 0.6667, 0.0667], ["N", 0.8333, 0.1667, 0.0667], ["Ga", 0.0, 0.5, 0.1071], ["Ga", 0.1667, 0.8333, 0.1071], ["Ga", 0.0, 0.0, 0.1071], ["Ga", 0.1667, 0.3333, 0.1071], ["Ga", 0.3333, 0.6667, 0.1071], ["Ga", 0.3333, 0.1667, 0.1071], ["Ga", 0.5, 0.5, 0.1071], ["Ga", 0.6667, 0.8333, 0.1071], ["Ga", 0.5, 0.0, 0.1071], ["Ga", 0.6667, 0.3333, 0.1071], ["Ga", 0.8333, 0.6667, 0.1071], ["Ga", 0.8333, 0.1667, 0.1071], ["N", 0.1667, 0.6667, 0.1202], ["N", 0.3333, 1.0, 0.1202], ["N", 0.1667, 0.1667, 0.1202], ["N", 0.3333, 0.5, 0.1202], ["N", 0.5, 0.8333, 0.1202], ["N", 0.5, 0.3333, 0.1202], ["N", 0.6667, 0.6667, 0.1202], ["N", 0.8333, 1.0, 0.1202], ["N", 0.6667, 0.1667, 0.1202], ["N", 0.8333, 0.5, 0.1202], ["N", 0.0, 0.8333, 0.1202], ["N", 1.0, 0.3333, 0.1202], ["Ga", 0.1667, 0.6667, 0.1606], ["Ga", 0.3333, 1.0, 0.1606], ["Ga", 0.1667, 0.1667, 0.1606], ["Ga", 0.3333, 0.5, 0.1606], ["Ga", 0.5, 0.8333, 0.1606], ["Ga", 0.5, 0.3333, 0.1606], ["Ga", 0.6667, 0.6667, 0.1606], ["Ga", 0.8333, 1.0, 0.1606], ["Ga", 0.6667, 0.1667, 0.1606], ["Ga", 0.8333, 0.5, 0.1606], ["Ga", 0.0, 0.8333, 0.1606], ["Ga", 1.0, 0.3333, 0.1606], ["N", 0.0, 0.5, 0.1738], ["N", 0.1667, 0.8333, 0.1738], ["N", 0.0, 0.0, 0.1738], ["N", 0.1667, 0.3333, 0.1738], ["N", 0.3333, 0.6667, 0.1738], ["N", 0.3333, 0.1667, 0.1738], ["N", 0.5, 0.5, 0.1738], ["N", 0.6667, 0.8333, 0.1738], ["N", 0.5, 0.0, 0.1738], ["N", 0.6667, 0.3333, 0.1738], ["N", 0.8333, 0.6667, 0.1738], ["N", 0.8333, 0.1667, 0.1738], ["Ga", 0.0, 0.5, 0.2141], ["Ga", 0.1667, 0.8333, 0.2141], ["Ga", 0.0, 0.0, 0.2141], ["Ga", 0.1667, 0.3333, 0.2141], ["Ga", 0.3333, 0.6667, 0.2141], ["Ga", 0.3333, 0.1667, 0.2141], ["Ga", 0.5, 0.5, 0.2141], ["Ga", 0.6667, 0.8333, 0.2141], ["Ga", 0.5, 0.0, 0.2141], ["Ga", 0.6667, 0.3333, 0.2141], ["Ga", 0.8333, 0.6667, 0.2141], ["Ga", 0.8333, 0.1667, 0.2141], ["N", 0.1667, 0.6667, 0.2273], ["N", 0.3333, 1.0, 0.2273], ["N", 0.1667, 0.1667, 0.2273], ["N", 0.3333, 0.5, 0.2273], ["N", 0.5, 0.8333, 0.2273], ["N", 0.5, 0.3333, 0.2273], ["N", 0.6667, 0.6667, 0.2273], ["N", 0.8333, 1.0, 0.2273], ["N", 0.6667, 0.1667, 0.2273], ["N", 0.8333, 0.5, 0.2273], ["N", 0.0, 0.8333, 0.2273], ["N", 1.0, 0.3333, 0.2273], ["H", 0.3333, 1.0, 0.2483], ["H", 0.1667, 0.1667, 0.2483], ["H", 0.3333, 0.5, 0.2483], ["H", 0.5, 0.8333, 0.2483], ["H", 0.6667, 0.6667, 0.2483], ["H", 0.6667, 0.1667, 0.2483], ["H", 0.8333, 0.5, 0.2483], ["H", 0.0, 0.8333, 0.2483], ["H", 1.0, 0.3333, 0.2483], ["O", 0.5864, 0.8993, 0.7387], ["Y", 0.316, 0.6906, 0.8709], ["Y", 0.212, 0.0181, 0.9369], ["O", 0.4641, 0.6157, 0.7553], ["Y", 0.1809, 0.6659, 0.9345], ["O", 0.0318, 0.0279, 0.9621], ["O", 0.0459, 0.9682, 0.9053], ["Y", 0.4371, 0.7075, 0.7182], ["O", 0.3183, 0.6478, 0.6166], ["O", 0.9983, 0.9771, 0.6161], ["O", 0.4796, 0.1505, 0.8097], ["O", 0.7637, 0.9272, 0.6731], ["Ca", 0.4286, 0.9378, 0.8228], ["O", 0.3706, 0.0258, 0.7484], ["Y", 0.5572, 0.0436, 0.9001], ["O", 0.167, 0.3392, 0.6637], ["O", 0.0597, 0.8111, 0.7249], ["Y", 0.1047, 0.1544, 0.8779], ["Y", 0.2923, 0.156, 0.8202], ["O", 0.8543, 0.1821, 0.6189], ["O", 0.115, 0.0084, 0.6719], ["O", 0.3559, 0.694, 0.9619], ["Y", 0.7232, 0.3641, 0.707], ["Y", 0.5039, 0.331, 0.9348], ["O", 0.0051, 0.2164, 0.7823], ["O", 0.1366, 0.9907, 0.791], ["Y", 0.3385, 0.8214, 0.6409], ["Y", 0.8124, 0.6186, 0.7562], ["O", 0.6684, 0.3177, 0.6148], ["O", 0.285, 0.2727, 0.7322], ["O", 0.2584, 0.825, 0.902], ["Y", 0.7684, 0.4961, 0.8791], ["Y", 0.5766, 0.0882, 0.7625], ["O", 0.26, 0.2976, 0.8477], ["O", 0.797, 0.8038, 0.744], ["O", 0.833, 0.6804, 0.6176], ["Y", 0.6416, 0.8024, 0.7742], ["O", 0.1101, 0.4449, 0.7227], ["O", 0.9034, 0.5105, 0.7343], ["O", 0.47, 0.6557, 0.6718], ["O", 0.9805, 0.5191, 0.6161], ["Ca", 0.6756, 0.8635, 0.8604], ["O", 0.3268, 0.198, 0.9644], ["O", 0.1367, 0.4972, 0.8517], ["O", 0.9684, 0.5275, 0.9066], ["O", 0.1686, 0.7653, 0.6689], ["O", 0.1024, 0.5188, 0.7898], ["Y", 0.008, 0.3733, 0.6388], ["Ca", 0.183, 0.3922, 0.8127], ["O", 0.6569, 0.8463, 0.6171], ["Y", 0.9331, 0.8788, 0.7045], ["O", 0.512, 0.9296, 0.8621], ["O", 0.3296, 0.1853, 0.6177], ["Y", 0.4608, 0.4194, 0.7583], ["Y", 0.6841, 0.7237, 0.649], ["Y", 0.9478, 0.3379, 0.8742], ["O", 0.1231, 0.0028, 0.8489], ["O", 0.9123, 0.695, 0.8547], ["Y", 0.1427, 0.1533, 0.6378], ["Y", 0.7895, 0.4916, 0.642], ["O", 0.6878, 0.3543, 0.9611], ["Y", 0.0344, 0.8225, 0.6423], ["Ca", 0.1794, 0.8278, 0.7634], ["O", 0.494, 0.0081, 0.6683], ["Y", 0.4405, 0.4484, 0.8731], ["O", 0.74, 0.2062, 0.7298], ["Ca", 0.5303, 0.6935, 0.9337], ["Ca", 0.2213, 0.3802, 0.9352], ["O", 0.7832, 0.8789, 0.8135], ["Y", 0.1443, 0.29, 0.7065], ["Y", 0.6838, 0.0167, 0.6417], ["O", 0.7104, 0.8384, 0.9619], ["O", 0.8447, 0.4113, 0.8439], ["Y", 0.3536, 0.5032, 0.6392], ["O", 0.8478, 0.7002, 0.672], ["O", 0.6469, 0.5124, 0.7878], ["O", 0.7644, 0.2712, 0.7872], ["O", 0.3031, 0.2838, 0.9069], ["O", 0.9855, 0.0898, 0.7224], ["O", 0.2126, 0.7842, 0.8412], ["Y", 0.103, 0.8376, 0.876], ["O", 0.6101, 0.3491, 0.6683], ["O", 0.9222, 0.1489, 0.8547], ["Y", 0.1231, 0.1333, 0.7623], ["O", 0.5805, 0.3954, 0.8527], ["O", 0.2014, 0.8554, 0.6147], ["O", 0.5338, 0.5273, 0.6192], ["O", 0.0388, 0.4864, 0.9632], ["O", 0.4341, 0.1102, 0.9233], ["O", 0.6314, 0.4524, 0.7317], ["Y", 0.4963, 0.1797, 0.6404], ["Y", 0.9582, 0.8492, 0.8179], ["O", 0.1657, 0.83, 0.9613], ["O", 0.5086, 0.0068, 0.6154], ["Y", 0.9565, 0.3702, 0.7601], ["O", 0.4688, 0.4904, 0.96], ["O", 0.6717, 0.9247, 0.9084], ["O", 0.5918, 0.9533, 0.7942], ["O", 0.2943, 0.2947, 0.7892], ["O", 0.8281, 0.1603, 0.9617], ["O", 0.7319, 0.2658, 0.8981], ["O", 0.1655, 0.3413, 0.6135], ["Ca", 0.2956, 0.953, 0.7046], ["O", 0.9096, 0.4346, 0.6728], ["Y", 0.8564, 0.3449, 0.937], ["Y", 0.0342, 0.5897, 0.824], ["Y", 0.8646, 0.0167, 0.9347], ["O", 0.0034, 0.2454, 0.9126], ["O", 0.2762, 0.7512, 0.7226], ["Y", 0.0722, 0.6137, 0.7045], ["Y", 0.664, 0.3604, 0.8143], ["Ca", 0.8208, 0.1137, 0.8113], ["O", 0.6118, 0.5108, 0.9057], ["Ca", 0.7629, 0.0353, 0.7133], ["O", 0.9666, 0.6933, 0.7914], ["O", 0.4856, 0.6546, 0.8599], ["O", 0.2997, 0.5781, 0.9104]]}, "structure_after_r2scan": {"lattice_angstrom": [[9.567, 5.524, 0.0], [-9.567, 5.524, 0.0], [0.0, 0.0, 48.521]], "sites_fractional": [["Ga", 0.9957, 0.5059, 0.5783], ["Ga", 0.172, 0.8373, 0.5775], ["Ga", 0.9954, 0.9932, 0.5782], ["Ga", 0.1647, 0.3339, 0.576], ["Ga", 0.3291, 0.6621, 0.5779], ["Ga", 0.3306, 0.1698, 0.5786], ["Ga", 0.5071, 0.5041, 0.5801], ["Ga", 0.6634, 0.8346, 0.5787], ["Ga", 0.4999, 0.0, 0.5774], ["Ga", 0.6651, 0.3296, 0.5772], ["Ga", 0.8317, 0.6684, 0.579], ["Ga", 0.8355, 0.1691, 0.5794], ["N", 0.1657, 0.6669, 0.5647], ["N", 0.3362, 0.0065, 0.5647], ["N", 0.1621, 0.1636, 0.5649], ["N", 0.3373, 0.4994, 0.5652], ["N", 0.4955, 0.8306, 0.565], ["N", 0.4989, 0.335, 0.5655], ["N", 0.6674, 0.6708, 0.5653], ["N", 0.8322, 0.0012, 0.5657], ["N", 0.669, 0.1647, 0.5647], ["N", 0.8281, 0.5008, 0.5647], ["N", 0.0008, 0.8305, 0.5649], ["N", 0.9974, 0.3374, 0.5652], ["Ga", 0.1665, 0.6665, 0.5248], ["Ga", 0.3339, 0.0013, 0.5248], ["Ga", 0.1661, 0.1657, 0.5248], ["Ga", 0.3349, 0.5004, 0.525], ["Ga", 0.4995, 0.8328, 0.5249], ["Ga", 0.4996, 0.3339, 0.5252], ["Ga", 0.6668, 0.6671, 0.5252], ["Ga", 0.8332, 0.0004, 0.5253], ["Ga", 0.6674, 0.1663, 0.5248], ["Ga", 0.8328, 0.5006, 0.5249], ["Ga", 0.9998, 0.8325, 0.5249], ["Ga", 0.9988, 0.3338, 0.5249], ["N", 0.0, 0.5, 0.5115], ["N", 0.1667, 0.8333, 0.5115], ["N", 0.0, 0.0, 0.5115], ["N", 0.1667, 0.3333, 0.5115], ["N", 0.3333, 0.6667, 0.5115], ["N", 0.3333, 0.1667, 0.5115], ["N", 0.5, 0.5, 0.5115], ["N", 0.6667, 0.8333, 0.5115], ["N", 0.5, 0.0, 0.5115], ["N", 0.6667, 0.3333, 0.5115], ["N", 0.8333, 0.6667, 0.5115], ["N", 0.8333, 0.1667, 0.5115], ["Ga", 0.0, 0.5, 0.4712], ["Ga", 0.1667, 0.8333, 0.4712], ["Ga", 0.0, 0.0, 0.4712], ["Ga", 0.1667, 0.3333, 0.4712], ["Ga", 0.3333, 0.6667, 0.4712], ["Ga", 0.3333, 0.1667, 0.4712], ["Ga", 0.5, 0.5, 0.4712], ["Ga", 0.6667, 0.8333, 0.4712], ["Ga", 0.5, 0.0, 0.4712], ["Ga", 0.6667, 0.3333, 0.4712], ["Ga", 0.8333, 0.6667, 0.4712], ["Ga", 0.8333, 0.1667, 0.4712], ["N", 0.1667, 0.6667, 0.458], ["N", 0.3333, 1.0, 0.458], ["N", 0.1667, 0.1667, 0.458], ["N", 0.3333, 0.5, 0.458], ["N", 0.5, 0.8333, 0.458], ["N", 0.5, 0.3333, 0.458], ["N", 0.6667, 0.6667, 0.458], ["N", 0.8333, 1.0, 0.458], ["N", 0.6667, 0.1667, 0.458], ["N", 0.8333, 0.5, 0.458], ["N", 0.0, 0.8333, 0.458], ["N", 1.0, 0.3333, 0.458], ["Ga", 0.1667, 0.6667, 0.4177], ["Ga", 0.3333, 1.0, 0.4177], ["Ga", 0.1667, 0.1667, 0.4177], ["Ga", 0.3333, 0.5, 0.4177], ["Ga", 0.5, 0.8333, 0.4177], ["Ga", 0.5, 0.3333, 0.4177], ["Ga", 0.6667, 0.6667, 0.4177], ["Ga", 0.8333, 1.0, 0.4177], ["Ga", 0.6667, 0.1667, 0.4177], ["Ga", 0.8333, 0.5, 0.4177], ["Ga", 0.0, 0.8333, 0.4177], ["Ga", 1.0, 0.3333, 0.4177], ["N", 0.0, 0.5, 0.4045], ["N", 0.1667, 0.8333, 0.4045], ["N", 0.0, 0.0, 0.4045], ["N", 0.1667, 0.3333, 0.4045], ["N", 0.3333, 0.6667, 0.4045], ["N", 0.3333, 0.1667, 0.4045], ["N", 0.5, 0.5, 0.4045], ["N", 0.6667, 0.8333, 0.4045], ["N", 0.5, 0.0, 0.4045], ["N", 0.6667, 0.3333, 0.4045], ["N", 0.8333, 0.6667, 0.4045], ["N", 0.8333, 0.1667, 0.4045], ["Ga", 0.0, 0.5, 0.3642], ["Ga", 0.1667, 0.8333, 0.3642], ["Ga", 0.0, 0.0, 0.3642], ["Ga", 0.1667, 0.3333, 0.3642], ["Ga", 0.3333, 0.6667, 0.3642], ["Ga", 0.3333, 0.1667, 0.3642], ["Ga", 0.5, 0.5, 0.3642], ["Ga", 0.6667, 0.8333, 0.3642], ["Ga", 0.5, 0.0, 0.3642], ["Ga", 0.6667, 0.3333, 0.3642], ["Ga", 0.8333, 0.6667, 0.3642], ["Ga", 0.8333, 0.1667, 0.3642], ["N", 0.1667, 0.6667, 0.351], ["N", 0.3333, 1.0, 0.351], ["N", 0.1667, 0.1667, 0.351], ["N", 0.3333, 0.5, 0.351], ["N", 0.5, 0.8333, 0.351], ["N", 0.5, 0.3333, 0.351], ["N", 0.6667, 0.6667, 0.351], ["N", 0.8333, 1.0, 0.351], ["N", 0.6667, 0.1667, 0.351], ["N", 0.8333, 0.5, 0.351], ["N", 0.0, 0.8333, 0.351], ["N", 1.0, 0.3333, 0.351], ["H", 0.3333, 1.0, 0.3299], ["H", 0.1667, 0.1667, 0.3299], ["H", 0.3333, 0.5, 0.3299], ["H", 0.5, 0.8333, 0.3299], ["H", 0.6667, 0.6667, 0.3299], ["H", 0.6667, 0.1667, 0.3299], ["H", 0.8333, 0.5, 0.3299], ["H", 0.0, 0.8333, 0.3299], ["H", 1.0, 0.3333, 0.3299], ["Ga", 0.008, 0.4989, 0.9991], ["Ga", 0.1652, 0.8293, 0.9981], ["Ga", 0.0025, 0.0032, 0.9981], ["Ga", 0.1665, 0.3322, 0.0081], ["Ga", 0.3366, 0.6715, 0.998], ["Ga", 0.3346, 0.1712, 0.0002], ["Ga", 0.4943, 0.4954, 0.9966], ["Ga", 0.6742, 0.8338, 0.9975], ["Ga", 0.5008, 0.9992, 0.0058], ["Ga", 0.6679, 0.3354, 0.998], ["Ga", 0.8331, 0.6666, 0.0056], ["Ga", 0.8317, 0.1601, 0.9984], ["N", 0.1692, 0.6674, 0.0132], ["N", 0.3322, 0.9992, 0.0126], ["N", 0.1671, 0.1656, 0.0149], ["N", 0.3336, 0.5028, 0.0132], ["N", 0.5068, 0.8347, 0.013], ["N", 0.5037, 0.3361, 0.0129], ["N", 0.6625, 0.6612, 0.0126], ["N", 0.8359, 0.9992, 0.0133], ["N", 0.6682, 0.1687, 0.0127], ["N", 0.8387, 0.5003, 0.0123], ["N", 0.0012, 0.8348, 0.0128], ["N", 0.9961, 0.3281, 0.0139], ["Ga", 0.1673, 0.667, 0.0529], ["Ga", 0.3318, 0.9997, 0.0535], ["Ga", 0.1662, 0.1646, 0.0545], ["Ga", 0.3358, 0.5026, 0.0537], ["Ga", 0.5013, 0.8322, 0.0535], ["Ga", 0.501, 0.3346, 0.0527], ["Ga", 0.6644, 0.6659, 0.0532], ["Ga", 0.8337, 0.9998, 0.0528], ["Ga", 0.6683, 0.1684, 0.0535], ["Ga", 0.834, 0.4988, 0.0534], ["Ga", 0.0015, 0.8351, 0.0534], ["Ga", 0.9975, 0.3324, 0.0541], ["N", 0.0, 0.5, 0.0667], ["N", 0.1667, 0.8333, 0.0667], ["N", 0.0, 0.0, 0.0667], ["N", 0.1667, 0.3333, 0.0667], ["N", 0.3333, 0.6667, 0.0667], ["N", 0.3333, 0.1667, 0.0667], ["N", 0.5, 0.5, 0.0667], ["N", 0.6667, 0.8333, 0.0667], ["N", 0.5, 0.0, 0.0667], ["N", 0.6667, 0.3333, 0.0667], ["N", 0.8333, 0.6667, 0.0667], ["N", 0.8333, 0.1667, 0.0667], ["Ga", 0.0, 0.5, 0.1071], ["Ga", 0.1667, 0.8333, 0.1071], ["Ga", 0.0, 0.0, 0.1071], ["Ga", 0.1667, 0.3333, 0.1071], ["Ga", 0.3333, 0.6667, 0.1071], ["Ga", 0.3333, 0.1667, 0.1071], ["Ga", 0.5, 0.5, 0.1071], ["Ga", 0.6667, 0.8333, 0.1071], ["Ga", 0.5, 0.0, 0.1071], ["Ga", 0.6667, 0.3333, 0.1071], ["Ga", 0.8333, 0.6667, 0.1071], ["Ga", 0.8333, 0.1667, 0.1071], ["N", 0.1667, 0.6667, 0.1202], ["N", 0.3333, 1.0, 0.1202], ["N", 0.1667, 0.1667, 0.1202], ["N", 0.3333, 0.5, 0.1202], ["N", 0.5, 0.8333, 0.1202], ["N", 0.5, 0.3333, 0.1202], ["N", 0.6667, 0.6667, 0.1202], ["N", 0.8333, 1.0, 0.1202], ["N", 0.6667, 0.1667, 0.1202], ["N", 0.8333, 0.5, 0.1202], ["N", 0.0, 0.8333, 0.1202], ["N", 1.0, 0.3333, 0.1202], ["Ga", 0.1667, 0.6667, 0.1606], ["Ga", 0.3333, 1.0, 0.1606], ["Ga", 0.1667, 0.1667, 0.1606], ["Ga", 0.3333, 0.5, 0.1606], ["Ga", 0.5, 0.8333, 0.1606], ["Ga", 0.5, 0.3333, 0.1606], ["Ga", 0.6667, 0.6667, 0.1606], ["Ga", 0.8333, 1.0, 0.1606], ["Ga", 0.6667, 0.1667, 0.1606], ["Ga", 0.8333, 0.5, 0.1606], ["Ga", 0.0, 0.8333, 0.1606], ["Ga", 1.0, 0.3333, 0.1606], ["N", 0.0, 0.5, 0.1738], ["N", 0.1667, 0.8333, 0.1738], ["N", 0.0, 0.0, 0.1738], ["N", 0.1667, 0.3333, 0.1738], ["N", 0.3333, 0.6667, 0.1738], ["N", 0.3333, 0.1667, 0.1738], ["N", 0.5, 0.5, 0.1738], ["N", 0.6667, 0.8333, 0.1738], ["N", 0.5, 0.0, 0.1738], ["N", 0.6667, 0.3333, 0.1738], ["N", 0.8333, 0.6667, 0.1738], ["N", 0.8333, 0.1667, 0.1738], ["Ga", 0.0, 0.5, 0.2141], ["Ga", 0.1667, 0.8333, 0.2141], ["Ga", 0.0, 0.0, 0.2141], ["Ga", 0.1667, 0.3333, 0.2141], ["Ga", 0.3333, 0.6667, 0.2141], ["Ga", 0.3333, 0.1667, 0.2141], ["Ga", 0.5, 0.5, 0.2141], ["Ga", 0.6667, 0.8333, 0.2141], ["Ga", 0.5, 0.0, 0.2141], ["Ga", 0.6667, 0.3333, 0.2141], ["Ga", 0.8333, 0.6667, 0.2141], ["Ga", 0.8333, 0.1667, 0.2141], ["N", 0.1667, 0.6667, 0.2273], ["N", 0.3333, 1.0, 0.2273], ["N", 0.1667, 0.1667, 0.2273], ["N", 0.3333, 0.5, 0.2273], ["N", 0.5, 0.8333, 0.2273], ["N", 0.5, 0.3333, 0.2273], ["N", 0.6667, 0.6667, 0.2273], ["N", 0.8333, 1.0, 0.2273], ["N", 0.6667, 0.1667, 0.2273], ["N", 0.8333, 0.5, 0.2273], ["N", 0.0, 0.8333, 0.2273], ["N", 1.0, 0.3333, 0.2273], ["H", 0.3333, 1.0, 0.2483], ["H", 0.1667, 0.1667, 0.2483], ["H", 0.3333, 0.5, 0.2483], ["H", 0.5, 0.8333, 0.2483], ["H", 0.6667, 0.6667, 0.2483], ["H", 0.6667, 0.1667, 0.2483], ["H", 0.8333, 0.5, 0.2483], ["H", 0.0, 0.8333, 0.2483], ["H", 1.0, 0.3333, 0.2483], ["O", 0.5714, 0.8861, 0.7384], ["Y", 0.3004, 0.6742, 0.8711], ["Y", 0.2048, 0.0108, 0.9359], ["O", 0.4515, 0.603, 0.7541], ["Y", 0.1726, 0.6579, 0.9345], ["O", 0.027, 0.0257, 0.9616], ["O", 0.0339, 0.955, 0.905], ["Y", 0.4248, 0.6974, 0.7173], ["O", 0.311, 0.6388, 0.6159], ["O", 0.9936, 0.9699, 0.6158], ["O", 0.4618, 0.1334, 0.8085], ["O", 0.7552, 0.9188, 0.6728], ["Ca", 0.4136, 0.9234, 0.8231], ["O", 0.3515, 0.0098, 0.7471], ["Y", 0.5462, 0.0282, 0.9], ["O", 0.1595, 0.3312, 0.6639], ["O", 0.0446, 0.7947, 0.7236], ["Y", 0.0945, 0.1411, 0.877], ["Y", 0.2729, 0.1356, 0.8189], ["O", 0.847, 0.1764, 0.6189], ["O", 0.1082, 0.9928, 0.6712], ["O", 0.3542, 0.6974, 0.9617], ["Y", 0.7026, 0.3495, 0.7069], ["Y", 0.4954, 0.3204, 0.9346], ["O", 0.9729, 0.1858, 0.7797], ["O", 0.1158, 0.9716, 0.7901], ["Y", 0.3314, 0.8086, 0.6416], ["Y", 0.7917, 0.601, 0.7561], ["O", 0.6557, 0.3086, 0.6146], ["O", 0.2688, 0.2591, 0.732], ["O", 0.247, 0.8138, 0.9017], ["Y", 0.7568, 0.4816, 0.8787], ["Y", 0.5556, 0.0702, 0.7619], ["O", 0.2529, 0.2797, 0.8477], ["O", 0.7827, 0.7907, 0.7437], ["O", 0.8258, 0.672, 0.6171], ["Y", 0.624, 0.7875, 0.7738], ["O", 0.0858, 0.4261, 0.7225], ["O", 0.8821, 0.4942, 0.7339], ["O", 0.4579, 0.6552, 0.6702], ["O", 0.9716, 0.5113, 0.616], ["Ca", 0.6554, 0.8372, 0.8601], ["O", 0.3203, 0.1884, 0.9641], ["O", 0.1258, 0.4867, 0.852], ["O", 0.9584, 0.5153, 0.906], ["O", 0.153, 0.7413, 0.6678], ["O", 0.0748, 0.4845, 0.791], ["Y", 0.0, 0.3673, 0.6392], ["Ca", 0.1383, 0.3475, 0.8152], ["O", 0.6551, 0.845, 0.6166], ["Y", 0.9183, 0.8637, 0.704], ["O", 0.5016, 0.9145, 0.862], ["O", 0.3217, 0.1816, 0.6174], ["Y", 0.4399, 0.4039, 0.7588], ["Y", 0.6754, 0.7175, 0.6483], ["Y", 0.9387, 0.3284, 0.8736], ["O", 0.104, 0.9841, 0.8482], ["O", 0.8964, 0.6799, 0.8544], ["Y", 0.1338, 0.143, 0.6385], ["Y", 0.7766, 0.4809, 0.6422], ["O", 0.6815, 0.3469, 0.9607], ["Y", 0.0267, 0.8098, 0.642], ["Ca", 0.1614, 0.8152, 0.7625], ["O", 0.4803, 0.997, 0.6682], ["Y", 0.4292, 0.43, 0.8728], ["O", 0.7181, 0.1897, 0.7291], ["Ca", 0.5198, 0.6819, 0.9335], ["Ca", 0.2036, 0.3619, 0.9341], ["O", 0.7631, 0.8605, 0.814], ["Y", 0.1302, 0.2789, 0.7065], ["Y", 0.6767, 0.011, 0.642], ["O", 0.7035, 0.828, 0.9615], ["O", 0.8322, 0.3969, 0.8434], ["Y", 0.3452, 0.4936, 0.6389], ["O", 0.8349, 0.6881, 0.6713], ["O", 0.6278, 0.4912, 0.7875], ["O", 0.7421, 0.2489, 0.7866], ["O", 0.2906, 0.2671, 0.9069], ["O", 0.9737, 0.0753, 0.7206], ["O", 0.1988, 0.7699, 0.8412], ["Y", 0.0872, 0.8217, 0.8757], ["O", 0.5947, 0.3383, 0.6677], ["O", 0.943, 0.1665, 0.849], ["Y", 0.1026, 0.114, 0.7613], ["O", 0.5703, 0.3804, 0.8524], ["O", 0.1985, 0.85, 0.6149], ["O", 0.528, 0.5249, 0.6186], ["O", 0.0314, 0.4758, 0.9627], ["O", 0.4266, 0.1007, 0.9227], ["O", 0.6099, 0.439, 0.7312], ["Y", 0.4833, 0.1675, 0.6403], ["Y", 0.9389, 0.8303, 0.8174], ["O", 0.1569, 0.8235, 0.961], ["O", 0.503, 0.9984, 0.6154], ["Y", 0.9329, 0.3491, 0.7597], ["O", 0.4623, 0.4826, 0.96], ["O", 0.6631, 0.9107, 0.9076], ["O", 0.5687, 0.9331, 0.7937], ["O", 0.267, 0.2739, 0.789], ["O", 0.8216, 0.151, 0.9612], ["O", 0.7219, 0.2498, 0.8979], ["O", 0.1569, 0.3324, 0.6135], ["Ca", 0.2785, 0.9374, 0.7038], ["O", 0.8909, 0.4172, 0.6724], ["Y", 0.8469, 0.3339, 0.9363], ["Y", 0.0212, 0.5748, 0.8236], ["Y", 0.8565, 0.0034, 0.9338], ["O", 0.9901, 0.2269, 0.911], ["O", 0.2603, 0.7348, 0.7219], ["Y", 0.0546, 0.5974, 0.7046], ["Y", 0.649, 0.3422, 0.8139], ["Ca", 0.7986, 0.0935, 0.8104], ["O", 0.6003, 0.4959, 0.9052], ["Ca", 0.7512, 0.0233, 0.7139], ["O", 0.9501, 0.6748, 0.7909], ["O", 0.4686, 0.6353, 0.861], ["O", 0.2843, 0.5648, 0.9112]]}, "definitions": "The barrier for holes is the channel's valence edge less the insulator's, and that for electrons is the insulator's conduction edge less the channel's. By our own rule, the glass's valence edge passes over one filled level for every 20 anions, which in oxides usually puts it 0.2 to 0.7 eV under the highest, and with nitrogen can put it further. Its conduction edge passes over up to as many empty levels that are spread over fewer than ten atoms.", "run_times": ["r²SCAN and HSE06 on the channel's crystal (4 atoms): 11 s on 16 vCPUs (Intel Xeon).", "melt, quench and vibrations of the glass with PET-MAD, 6 runs (96 atoms): 1,374 to 2,374 s each on 4 vCPUs (AMD EPYC).", "r²SCAN relaxation of the glass in the DFT code, 6 runs (96 atoms): 204 to 622 s each on 16 vCPUs (AMD EPYC, Intel Xeon).", "levels of the glass in the DFT code, once with HSE06 and twice with dielectric-dependent PBE0, 6 runs (96 atoms): 176 to 250 s each on 16 vCPUs (AMD EPYC).", "melt and quench of the insulator on the channel with PET-MAD, 10 runs (285 atoms): 653 to 2,272 s each on 16 vCPUs (AMD EPYC, Intel Xeon).", "r²SCAN relaxation of the stack in the DFT code, 10 runs (375 atoms): 393 to 1,110 s each on 16 vCPUs (AMD EPYC, Intel Xeon)."]}